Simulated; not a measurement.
{"film": "W", "face": "W(110)", "precursor": "WBr5", "co_reactants": ["N2H4"], "about": "A calculated cycle of thermal atomic layer deposition (ALD), in growth on one face of the film itself, so it says nothing of nucleation on another material. Its values are calculated, and use a measurement only where they say so. The precursor and the process may never have been tried, and volatility wasn't calculated. * marks an adsorbed species, (g) a gas and (s) a solid. Formulas show which atoms are joined, and no multiple bonds.", "caveat": "In rev-vdW-DF2's tests of this slab with Cl, CO and an adatom, a finer k-mesh than the energies' moved an energy of adsorption by up to 0.04 eV (2.1%), a wider cell (where the site was the same) by 0.010 eV (0.5%), and more held layers by 0.02 eV (0.8%), where the percentages are of those energies' mean size.", "series": ["Thermal ALD on W(110) with N2H4, in which the metal's precursor changes", "Thermal ALD on W(110) from WBr5, in which the co-reactant changes", "Thermal ALD from WBr5 and N2H4, in which the film or its face changes"], "conditions": "WBr5 at 10 Pa for 2 s, then N2H4 at 100 Pa for 10 s, each followed by 5 s in vacuum.", "method": {"slab": "The slab was cut from the crystal at rev-vdW-DF2's lattice (a = 3.172 Å), and is 6.7 Å thick, with its lowest 50% of atoms held.", "dft": "Plane-wave PAW DFT in our DFT code. Each adsorbed fragment and each step was calculated alone on a slab about 11 to 14 Å wide. Learned potentials proposed poses and paths, and rev-vdW-DF2 gave the structures and the adsorbates' harmonic vibrations. r²SCAN+rVV10, optB88-vdW and RPBE are single points on those. optB88-vdW is close kin to rev-vdW-DF2, so their agreement shows little. RPBE has no dispersion, and can leave a molecule unbound on those structures, which acts as a false barrier to its landing, so its kinetics means little for bulky precursors.", "network": "The steps were listed by rule: the loss of each ligand, the scissions of small fragments, chosen transfers of H and of ligands, and the ways to volatile products. A step outside that list may be faster. A metal complex or silane that any of our cycles doses is taken only in the pose in which it lands, even where a step makes it on the face. Some have a form that is lower by 0.2 to about 2 eV, so such a step can be far too slow.", "rates": "Harmonic transition-state theory, on the adsorbates' own modes less a saddle's lowest, with those under 50 cm⁻¹ raised to that, and ideal gases with their full entropy. There's no tunnelling, and equivalent paths count once. Diffusion and a molecule's landing in its adsorbed state are assumed to have no barrier. An atom joins or leaves a solid, with no barrier, as a bare adatom. On a flat face a lone one usually lies well above the solid, so the last ligand may leave more easily at a real step or island. A metal atom can also do so with one of the face's O, as at a kink, and in a further run with one halogen. Either can give etching, which may or may not be real. Where DFT's layers of a compound film's own elements, or of Al or Zn, gather into islands, atoms also pass straight between those and the solids, which can speed etching as well as growth, though a step's values are a lone adatom's. Other atoms first have to leave theirs.", "simulation": "Our own mean-field rate equations, with 15 sites a nm² and nothing fitted to measurements, ran from the clean face for up to 100 cycles. Residues can go on building up for thousands, so even a growth that isn't marked as still changing may later fall, or stop. By-products never return, one with a metal, Si or B but no C or H leaves no faster than its vapour pressure in that functional allows (where it isn't also a reactant, and the calculated solids and 100 Pa of O2 can make it up; RPBE's is often many powers of ten above the others', and can give false etching), and the face keeps its structure. In a cycle, residues stay on top and block the face, and a solid that their chemical potentials favour is only noted. The precursor was also run by itself, on the steps that all its cycles on this face share, and once more with its metal's carbides, nitrides, oxides and phosphides free to grow and one atomic layer of the film within reach. Any carbon of its own can also become graphite, with no barrier, in a third such run, and in no other. In those three its own O, and its N except on a nitride, are crowded as its other fragments are. No other solid has a surface of its own, so the model can miss the growth of an oxide that ends a real window. The cycles ended sooner only where they repeated exactly, or were very slow to integrate. Any others are marked as still changing if their deposit varied by over 5% plus 0.005 atoms a nm² in the last 30, unless they swing. A swing's mean can depend on the time steps. Bare foreign adatoms that are under 1e-20 a site name no solid, unless the face also holds islands of them, or bare carbon chains. A gas whose solids weren't calculated is assumed to have another halide's vapour pressure: WBr3 takes WCl3's and WBr4 takes WCl4's. In rev-vdW-DF2 at 300 °C, 37 pairs of one metal's like chlorides, bromides and iodides, of which at least one was under 100 Pa, differed by a mean 0.8 powers of ten (6% of the free energy of vaporisation), and Mo's and Rh's fluorides by up to 4.", "crowding": "A fragment's binding weakens as in DFT's layers of it, or of one with the same two or more atoms other than H, and steeply beyond the densest, which a small cell can make too sharp for a large ligand. Any other, and NH3, is raised by the layer's spreading pressure times its van der Waals footprint, and if it's volatile by at most its binding. Any attraction in DFT's layers is left out, unless single atoms gather into islands. A gas with a calculated vapour pressure counts as volatile above 1e-4 Pa, a sharp switch that can itself start or stop the growth. Only this cycle's own layers lend their curves, so another cycle on this face may crowd the same fragment differently. A molecule that may lie on top of the layer takes almost no room, so one that evaporates slowly can pile up past a layer. A metal complex's saddle is raised as its reactants are, and any other by the mean of its two sides. There are no hydrogen bonds between unlike species, so NH3 and H2O are hindered too much. In 5678 of our rev-vdW-DF2 calculations of a fragment or a saddle in a layer of another, made after this rule was chosen, the mean rise was 0.52 eV, and 0.80 eV by this rule, whose mean error was 0.50 eV (77% of the rises' mean size). 40% of those layers were of O, CO, Cl or F, and 75% on pure metals. A full layer can jam, since a step's products need their whole size in it, which can give a false lack of growth. Growth can be very sensitive to those sizes: making one residue 7% smaller cut one cycle's a hundredfold, and giving fragments that differ only in H their own sizes, in place of one, moved some onsets by over 200 K, in several functionals alike. The model also assumes that H crowds only H, that bare metal atoms crowd only each other, that a co-reactant's own O, N, halogen, Si, B, Al or Zn species crowd only each other (but for O beside a halide or oxide precursor), and that all the rest crowd each other. In DFT's layers those groups do crowd each other. The assumption stands in for a real layer's defects and for reactions on top of it, so the groups' amounts can add up to more than a real face holds. One further run has a single group."}, "checks_against_measurements": ["This model missed our pass mark against published processes (70% of each outcome right, and temperatures within 50 K, better than guessing their median and 75% in order). So did an earlier version, whose cases guided its changes. It ran at its own doses, on flat faces, and is fitted to no case, but wasn't built blind to any. Growth counted, self-limited or not, at any temperature that the paper tried, unless one foreign solid stayed favoured. The figures are rev-vdW-DF2's. Its new cases are too few for a pass. Of 6 processes that grew the metal, it grew it in 3, but all of those are just old cases with one more dose. In 6 that grew an oxide or a nitride, it grew no metal, but nothing else either. For 7 precursors, its temperatures of decomposition were a mean 219 K from the published ones (42% of the absolute temperature; +162 K with its sign), or 120 K (23%; +40 K) if their carbon can become graphite, against 85 K for guessing their median. Many of the published ones are only upper bounds, and one is disputed. On the old cases, which are no test of the changes, it grew the metal in 19 of the 24 that did (RPBE in 4, and rev-vdW-DF2 in 2 if every adsorbate crowds every other), and wrongly in 3 of the 11 that didn't. It was off by 78 K (16%; +58 K) in 18 lowest reported temperatures of growth, against 47 K for guessing, and by 267 K (50%; +255 K) in 8 of decomposition, or 126 K (24%; +37 K) with graphite, against 86 K. Temperatures outside 50 to 650 °C count as those ends, and without graphite 9 of the 15 precursors didn't decompose below 650 °C. Most of the processes that grew the metal burn the ligands of Ru, Rh or Ir, and none confirms the model's growth from a chloride, or of a silicide or an aluminide.", "The model also missed our pass mark on published processes for Co, Cu, Ni, Pt, W and four nitrides, with no silicide or aluminide among them. They were listed beforehand, but the model was then changed after runs on closely related cycles, and a few weren't calculated. In rev-vdW-DF2 it grew the metal in 13 of 15 that did (7 if every adsorbate crowds every other, and 4 in RPBE), though two of those were only a Cu precursor's own decomposition. The count stayed at 13 until more of nitrogen's steps were added, which made it 14, but that came after these results had been seen, so the gain is no test. It grew the metal in just 2 of 12 more that had been set aside as poorer tests. It grew a conducting nitride in 2 of 10 that did, and only from 450 °C. Of 28 that gave an oxide, another nitride or nothing, it wrongly grew the conductor in 11 (4 with that crowding), and nothing in 14. With O₂ or O₃ as the only co-reactant, all 12 processes of Co, Cu, Ni and W really gave oxides, but it gave the metal in 7. It was off by a mean 122 K (23% of the absolute temperature; +89 K with its sign) in 11 lowest reported temperatures of growth, most of all on the nitrides, against 79 K for guessing their median. In 11 temperatures of decomposition, many only bounds and none on Cu or Ni, it was off by 264 K (51%; +264 K), or 135 K (26%; +84 K) with graphite, against 66 K. Those figures count as 650 °C the 2 that didn't grow below that, and the 7 that didn't decompose (1 with graphite).", "Against the tabulated enthalpies of 26 whole reactions of 12 precursors (halides, carbonyls and RuO₄), for each molecule of precursor, the mean absolute error was 1.57 eV (47% of the mean size) in rev-vdW-DF2, 1.59 (47%) in r²SCAN+rVV10, 1.94 (57%) in optB88-vdW and 1.76 (52%) in RPBE. Every one was too far uphill in every method, so the methods' spread doesn't show this error. VASP repeated three of them in all but RPBE, and was a further 0.05 to 0.36 eV uphill (2% to 13% of the error). In rev-vdW-DF2, 93 differences between them of over 0.3 eV (5.1 on average) were 15% off, and 95% had the right sign. So rev-vdW-DF2 missed our pass mark (0.5 eV and 15%). For 3 that burn two precursors' ligands, the mean absolute error was 5.53 eV (8.9% of the mean size) in rev-vdW-DF2, 4.46 (7.1%) in r²SCAN+rVV10, 5.67 (9.1%) in optB88-vdW and 4.88 (7.8%) in RPBE. So rev-vdW-DF2 missed our pass mark (the same).", "Against 15 barriers of small molecules on Ru, Rh, Ir and NiAl, derived from measurements (three are those of functionals that match molecular beams, one of them RPBE), the mean absolute error was 0.41 eV (46% of the mean size) in rev-vdW-DF2, 0.50 (55%) in r²SCAN+rVV10, 0.35 (39%) in optB88-vdW and 0.16 (18%) in RPBE. On average rev-vdW-DF2 put the 7 from the gas 0.56 eV (77%) too low, the 5 splittings on the surface 0.29 eV (31%) too low and the 3 recombinations 0.28 eV (22%) too high. In rev-vdW-DF2, 29 differences between them of over 0.2 eV (0.87 on average) were 58% off, and 86% had the right sign. So rev-vdW-DF2 missed our pass mark (0.2 eV and 25%, with differences under 50% off and 85% right in sign). RPBE met it. Trends between faces are barely tested. No measured case had a halogen, a precursor or a large ligand, or was on Mo or a silicide.", "Against 9 binding energies of H, O and small molecules on Ru, Rh and Ir, derived from measurements, the mean absolute error was 0.33 eV (29% of the mean size) in rev-vdW-DF2, 0.49 (43%) in r²SCAN+rVV10, 0.33 (29%) in optB88-vdW and 0.29 (25%) in RPBE. In rev-vdW-DF2, all of them were too strong. RPBE's error is mostly that of NH₃ and two alkanes, which it binds too weakly or not at all. In rev-vdW-DF2, 7 differences between them of over 0.2 eV (0.61 on average) were 25% off, and 100% had the right sign. So rev-vdW-DF2 missed our pass mark (0.2 eV and 25%, with differences under 50% off and 85% right in sign). Trends between faces are barely tested. No measured case had a halogen, a precursor or a large ligand, or was on Mo or a compound."], "this_network": {"fragments": 21, "steps": {"with a saddle": 27, "with an estimated top": 1, "dropped, since a fragment of theirs falls apart by itself": 3}, "layers": 6}, "how_steps_are_given": "Each functional's list is the reaction energy and the barrier (electronic, in eV), and log10 of the rate constant per second at 200, 300 and 400 °C. All are for the bare face, and count from reactants that lie apart, so crowding changes them. A rate is the constant times each reactant's coverage, and a landing's is for one site at its dose's pressure. The bonds and the prefactor are rev-vdW-DF2's, and the prefactor goes with the electronic barrier at 300 °C. The lists of fastest steps rank only scissions, chosen transfers and desorption, and not additions or most other reverse steps, which may be faster.", "cycle": {"simulation": "rev-vdW-DF2's at 400 °C", "outcome": "no growth of W", "route": "A closed route for one unit of film, which doesn't run at any useful rate. It's pieced together from the commonest steps in any of that simulation's cycles, with a preference for taking up a co-reactant and for ordinary by-products.", "net": {"reaction": "WBr5(g) + 5/4 N2H4(g) → W(s) + 5/4 N2(g) + 5 HBr(g)", "electronic energy, and free energy at 200, 300 and 400 °C with each gas at 1 bar, in eV": {"rev-vdW-DF2": [0.65, -2.55, -3.08, -3.61], "r²SCAN+rVV10": [0.92, -2.28, -2.81, -3.34], "optB88-vdW": [0.88, -2.32, -2.85, -3.38], "RPBE": [0.25, -2.95, -3.48, -4.0]}, "agreement": "The functionals agree on the sign at 300 °C, where they differ by up to 0.67 eV, or 22% of its mean size.", "by_other_methods": {"about": "Enthalpy at 298 K, partly from measurement. The gases and the solid's free atoms are in each method, in Gaussians, with rev-vdW-DF2's vibrations. The atoms condense by their elements' measured enthalpies of sublimation (CRC Handbook, 2000), and a compound forms from its elements in rev-vdW-DF2. It has no spin–orbit coupling, whose lowering of a heavy atom would put deposition further downhill. No rate or simulation uses it. Against the tabulated enthalpies of 12 reductions of gaseous halides and oxides by H₂, the mean absolute error was 0.46 eV (20% of the mean size) in ωB97M-V, 0.55 (23%) in ωB97M(2) and 0.35 (15%) in CCSD(T). So ωB97M-V missed our pass mark (0.5 eV and 15%). On the 26 reactions by which the slabs' methods were checked, the mean absolute error was 0.72 eV (21% of the mean size) in ωB97M-V, 0.85 (25%) in ωB97M(2) and 0.32 (9.4%) in CCSD(T). On the 3 that burn ligands, the mean absolute error was 1.68 eV (2.7% of the mean size) in ωB97M-V, 1.68 (2.7%) in ωB97M(2) and 0.32 (2.1%) in CCSD(T) (on the 1 that gave a value). No scored case had Rh or Ir.", "enthalpy_at_25_°C_eV": {"CCSD(T)": -1.03, "ωB97M-V": -1.15, "ωB97M(2)": -0.5}}}, "doses": [{"dose": "WBr5", "sum": "WBr5(g) → W(s) + 5 Br*", "steps": [{"step": "WBr5(g) → WBr5*", "rev-vdW-DF2": [-6.15, 0.0, 3.5, 3.5, 3.4], "r²SCAN+rVV10": [-6.75, 0.0, 3.5, 3.5, 3.4], "optB88-vdW": [-5.93, 0.0, 3.5, 3.5, 3.4], "RPBE": [-3.9, 0.0, 3.5, 3.5, 3.4]}, {"step": "WBr5* → WBr2* + 3 Br*, with no saddle by assumption", "note": "Many starts of WBr5* fell apart as they relaxed on the learned potential PET-MAD, so the simulation lets it split and rejoin with no saddle, beside any path that has one. DFT didn't test that.", "reaction_energy_eV": {"rev-vdW-DF2": -2.55, "r²SCAN+rVV10": -2.72, "optB88-vdW": -2.51, "RPBE": -2.64}}, {"step": "WBr2* → WBr* + Br*", "rev-vdW-DF2": [0.02, 0.46, 7.9, 8.7, 9.3], "r²SCAN+rVV10": [-0.11, 0.44, 8.1, 8.9, 9.5], "optB88-vdW": [0.03, 0.49, 7.5, 8.4, 9.1], "RPBE": [-0.17, 0.55, 7.0, 8.0, 8.7], "bonds_at_the_saddle": "W–Br 2.93 Å", "log10_prefactor": 12.8}, {"step": "WBr* → W* + Br*", "rev-vdW-DF2": [-0.19, 0.23, 10.0, 10.4, 10.7], "r²SCAN+rVV10": [-0.2, 0.29, 9.4, 9.9, 10.3], "optB88-vdW": [-0.12, 0.26, 9.7, 10.2, 10.5], "RPBE": [0.14, 0.54, 6.8, 7.7, 8.4], "bonds_at_the_saddle": "W–Br 2.94 Å", "log10_prefactor": 12.5}, {"step": "W* → W(s)", "reaction_energy_eV": {"rev-vdW-DF2": -1.3, "r²SCAN+rVV10": -1.36, "optB88-vdW": -1.22, "RPBE": -1.2}}]}, {"dose": "N2H4", "sum": "5/4 N2H4(g) + 5 Br* → 5/4 N2(g) + 5 HBr(g)", "steps": [{"step": "N2H4(g) → N2H4*", "times": "5/4", "rev-vdW-DF2": [-1.85, 0.0, 5.2, 5.1, 5.1], "r²SCAN+rVV10": [-2.04, 0.0, 5.2, 5.1, 5.1], "optB88-vdW": [-1.8, 0.0, 5.2, 5.1, 5.1], "RPBE": [-1.03, 0.0, 5.2, 5.1, 5.1]}, {"step": "N2H4* → NH2NH* + H*", "times": "5/4", "rev-vdW-DF2": [-1.33, 0.58, 8.9, 9.6, 10.2], "r²SCAN+rVV10": [-1.48, 0.61, 8.6, 9.4, 10.0], "optB88-vdW": [-1.3, 0.62, 8.4, 9.3, 9.9], "RPBE": [-1.22, 0.62, 8.4, 9.3, 9.9], "bonds_at_the_saddle": "N–H 1.39 Å", "log10_prefactor": 14.8}, {"step": "NH2NH* → NH2* + NH*", "times": "5/4", "rev-vdW-DF2": [-2.41, 0.39, 10.3, 10.9, 11.3], "r²SCAN+rVV10": [-2.59, 0.45, 9.6, 10.3, 10.8], "optB88-vdW": [-2.43, 0.35, 10.7, 11.2, 11.6], "RPBE": [-2.35, 0.38, 10.3, 10.9, 11.4], "bonds_at_the_saddle": "N–N 1.87 Å", "log10_prefactor": 14.3}, {"step": "NH2* → NH* + H*", "times": "5/4", "rev-vdW-DF2": [-0.98, 0.58, 9.0, 9.8, 10.3], "r²SCAN+rVV10": [-1.17, 0.51, 9.7, 10.3, 10.8], "optB88-vdW": [-0.92, 0.66, 8.1, 9.0, 9.7], "RPBE": [-0.89, 0.66, 8.2, 9.1, 9.7], "bonds_at_the_saddle": "N–H 1.23 Å", "log10_prefactor": 14.8}, {"step": "NH* → H* + N*", "times": "5/2", "rev-vdW-DF2": [-0.22, 1.24, 1.7, 3.7, 5.2], "r²SCAN+rVV10": [-0.34, 1.28, 1.3, 3.4, 4.9], "optB88-vdW": [-0.2, 1.29, 1.2, 3.3, 4.8], "RPBE": [-0.24, 1.24, 1.7, 3.7, 5.2], "bonds_at_the_saddle": "N–H 1.36 Å", "log10_prefactor": 14.7}, {"step": "Br* + H* → HBr*", "times": "5", "rev-vdW-DF2": [2.5, 2.52, -13.0, -8.4, -5.1], "r²SCAN+rVV10": [2.79, 2.8, -16.0, -10.8, -7.1], "optB88-vdW": [2.44, 2.51, -12.9, -8.2, -5.0], "RPBE": [2.34, 2.49, -12.7, -8.1, -4.8], "bonds_at_the_saddle": "Br–H 1.53 Å", "log10_prefactor": 13.8}, {"step": "HBr* → HBr(g)", "times": "5", "rev-vdW-DF2": [0.45, 0.45, 10.1, 10.8, 11.3], "r²SCAN+rVV10": [0.53, 0.53, 9.3, 10.1, 10.7], "optB88-vdW": [0.45, 0.45, 10.0, 10.7, 11.2], "RPBE": [0.0, 0.0, 13.0, 13.1, 13.1], "log10_prefactor": 14.7}, {"step": "2 N* → N2*", "times": "5/4", "rev-vdW-DF2": [2.17, 2.52, -13.3, -8.6, -5.3], "r²SCAN+rVV10": [2.31, 2.74, -15.6, -10.6, -7.0], "optB88-vdW": [2.24, 2.54, -13.4, -8.8, -5.5], "RPBE": [2.15, 2.49, -12.9, -8.3, -5.1], "bonds_at_the_saddle": "N–N 1.79 Å", "log10_prefactor": 13.5}, {"step": "N2* → N2(g)", "times": "5/4", "rev-vdW-DF2": [1.7, 1.7, -1.6, 1.5, 3.6], "r²SCAN+rVV10": [2.02, 2.02, -5.1, -1.4, 1.2], "optB88-vdW": [1.55, 1.55, 0.0, 2.8, 4.8], "RPBE": [0.9, 0.9, 6.9, 8.5, 9.7], "log10_prefactor": 16.4}]}]}, "competing_reactions": {"fastest_steps_of_each_reactant_and_ligand": {"WBr5*": [{"step": "WBr5* → WBr2* + 3 Br*, with no saddle by assumption", "values": "as above"}, {"step": "WBr5* → WBr4* + Br*", "note": "In DFT further bonds parted beyond its top.", "rev-vdW-DF2": [-1.13, 0.02, 12.1, 12.1, 12.1], "r²SCAN+rVV10": [-1.24, 0.02, 12.1, 12.1, 12.1], "optB88-vdW": [-1.11, 0.03, 12.0, 12.0, 12.1], "RPBE": [-1.01, 0.05, 11.8, 11.9, 12.0], "bonds_at_the_saddle": "W–Br 2.79 Å", "log10_prefactor": 12.3}, {"step": "WBr5* → WBr5(g)", "rev-vdW-DF2": [6.15, 6.15, -46.5, -35.2, -27.4], "r²SCAN+rVV10": [6.75, 6.75, -52.9, -40.5, -31.9], "optB88-vdW": [5.93, 5.93, -44.2, -33.3, -25.8], "RPBE": [3.9, 3.9, -22.5, -15.5, -10.6], "log10_prefactor": 18.8}], "N2H4*": [{"step": "N2H4* → 2 NH2*", "rev-vdW-DF2": [-2.76, 0.25, 11.4, 11.7, 12.0], "r²SCAN+rVV10": [-2.91, 0.36, 10.2, 10.8, 11.2], "optB88-vdW": [-2.8, 0.21, 11.8, 12.1, 12.3], "RPBE": [-2.68, 0.26, 11.3, 11.7, 12.0], "bonds_at_the_saddle": "N–N 1.78 Å", "log10_prefactor": 13.9}, {"step": "N2H4* → NH2NH* + H*", "values": "as above"}, {"step": "N2H4* → N2H4(g)", "rev-vdW-DF2": [1.85, 1.85, -1.6, 1.6, 3.9], "r²SCAN+rVV10": [2.04, 2.04, -3.6, 0.0, 2.5], "optB88-vdW": [1.8, 1.8, -1.1, 2.0, 4.2], "RPBE": [1.03, 1.03, 7.1, 8.8, 10.0], "log10_prefactor": 17.9}]}, "the_precursor_alone": {"about": "One dose and purge of the precursor on the clean face at 400 °C, in rev-vdW-DF2's simulation.", "gases_given_off_less_taken_up_per_nm2": {"WBr5(g)": -1800, "WBr4(g)": 1800, "Br2(g)": 890, "Br(g)": 0.23}, "left_on_each_nm2": {"Br*": 8.7}, "doubt": "For its gases to leave at 400 °C, the model's crowding has to weaken their binding: WBr4's by at least 3.2 eV, Br2's by at least 3.0 eV and Br's by at least 1.8 eV. On a real face they may stay, or react in another way.", "one_of_its_routes": "WBr5(g) → WBr4(g) + 1/2 Br2(g)", "steps": [{"step": "WBr5(g) → WBr5*", "values": "as above"}, {"step": "WBr5* → WBr4* + Br*", "values": "as above"}, {"step": "WBr4* → WBr4(g)", "rev-vdW-DF2": [5.88, 5.88, -43.3, -32.6, -25.1], "r²SCAN+rVV10": [6.17, 6.17, -46.4, -35.1, -27.2], "optB88-vdW": [5.68, 5.68, -41.2, -30.8, -23.6], "RPBE": [3.65, 3.65, -19.6, -13.0, -8.4], "log10_prefactor": 19.1}, {"step": "2 Br* → Br2(g)", "times": "1/2", "note": "No minimum was found for Br2*, whose pieces stand for it.", "rev-vdW-DF2": [5.32, 5.32, -40.1, -30.3, -23.5], "r²SCAN+rVV10": [5.9, 5.9, -46.3, -35.5, -27.9], "optB88-vdW": [5.25, 5.25, -39.3, -29.7, -23.0], "RPBE": [4.37, 4.37, -29.9, -22.0, -16.4], "log10_prefactor": 16.4}]}, "by_thermodynamics": {"about": "Each reactant's most favourable overall reaction by itself or with the film, whatever its rate, among the calculated solids and this network's gases, by rev-vdW-DF2's free energy at 300 °C.", "WBr5": "none", "N2H4": {"reaction": "4 W(s) + N2H4(g) → 2 W2N(s) + 2 H2(g)", "electronic energy, and free energy at 200, 300 and 400 °C with each gas at 1 bar, in eV": {"rev-vdW-DF2": [-1.82, -2.67, -2.75, -2.83], "r²SCAN+rVV10": [-1.61, -2.46, -2.54, -2.63], "optB88-vdW": [-1.96, -2.81, -2.89, -2.97], "RPBE": [-0.59, -1.44, -1.52, -1.6]}, "agreement": "The functionals agree on the sign at 300 °C, where they differ by up to 1.37 eV, or 56% of its mean size."}}, "decomposition_in_the_gas": {"method": "Single points in Gaussian bases in our DFT code, on PBE0-D3(BJ) structures, for the single steps that a search with the learned potential OrbMol-v2 found likeliest. Saddles have transition-state theory's rates, and bonds that break without one a ceiling, from rejoining at every collision. The rates are for 10 Pa of the vapour in 100 Pa of N2, and are forward ones alone, so less is lost where the products rejoin. Surfaces, chains and routes of several steps aren't counted, and can be far faster. Against 5 measured rates of silanes' and aluminium alkyls' eliminations at high pressure, the rates were off by a mean factor of 18.1 in ωB97M-V, 19.8 in PBE0-D3(BJ) and 86.0 in r²SCAN-D4. As free-energy barriers, in ωB97M-V, 8 differences between them of over 0.2 eV (0.68 on average) were 29% off, and 100% had the right sign. So ωB97M-V missed our pass mark (tenfold, with differences under 50% off and 85% right in sign). No transition metal's rate was checked, nor the slowing at low pressure. These rates aren't in the simulation.", "WBr5": {"fastest_at_400_°C": "WBr5 → WBr4 + Br", "log10 of a ceiling on the calculated channels' forward rate per second at 200, 300 and 400 °C": {"ωB97M-V": [-2.6, 0.2, 1.9], "PBE0-D3(BJ)": [-5.3, -1.8, 0.4], "r²SCAN-D4": [-6.3, -2.6, -0.2], "ωB97M(2)": [-5.9, -2.2, 0.1], "CCSD(T)": [-4.8, -1.4, 0.7]}}, "N2H4": {"fastest_at_400_°C": "N2H4 → 2 NH2", "doubts": ["The total lacks N2H4 → NHNH + H2, which has no rate but may be faster."], "log10 of a ceiling on the calculated channels' forward rate per second at 200, 300 and 400 °C": {"ωB97M-V": [-16.7, -11.6, -8.0], "PBE0-D3(BJ)": [-16.1, -11.1, -7.6], "r²SCAN-D4": [-13.5, -9.0, -5.9], "ωB97M(2)": [-16.8, -11.7, -8.1], "CCSD(T)": [-15.6, -10.7, -7.3]}}}}, "simulated_growth": {"about": "Simulated every 25 °C. Growth is the metal's atoms a nm² in the last cycle, and counts from 0.15. It's unlimited, as in chemical vapour deposition, if it's over 30 or if a dose of the precursor by itself still deposits over a quarter as much after 200 to 1,900 s of it, on the shared steps, which lack any traps or routes that this cycle's add. That deposit may then still be changing, by tenfold or more. What one reactant deposits otherwise is named at about that share, and etching is a net loss of the metal. Such rates assume an endless supply of gas. Self-limited growth needn't be saturated, since the cycle may clear the residues that stop a reactant by itself. A window is where growth is self-limited, the metal's share of the deposit is within 9 at.% of the film's, the precursor doesn't go on depositing with its residues, and no foreign solid is named. One is named only if it's favoured at the end of every dose (in unlimited growth, of the precursor's), among the elements and the incomplete set of compounds, nearly all binary, that were calculated. The face also has to hold over one atom a nm² of each of its foreign elements, even if only in whole ligands, so a solid may be favoured within a window too. Of several, the one that gains most for each of its atoms is named, though another may be more stable. All four functionals put every checked deposition from a halide, a carbonyl or RuO4 too far uphill, by about half of its enthalpy's mean size, so a lack of growth, or etching, may be false even where they agree.", "doubt": "WBr4 (which is assumed to be as volatile as WCl4) leaves as fast as its vapour pressure in the model allows at 150 °C in rev-vdW-DF2; 200 °C in optB88-vdW. That rate is an upper bound, and the pressure can be several powers of ten off, so any etching, onset or end of growth there is unsure. Up to 400 °C the film is etched as WBr4 (which is assumed to be as volatile as WCl4) in only some functionals (375 to 400 °C in RPBE), so that may be their error. Near or below the simulated amounts of NH* and N*, DFT's layers rebuild the face or react, so their saturation is unsure, and a real face may go on reacting.", "rev-vdW-DF2": {"outcomes": {"50 to 325 °C": "no growth of W, with solid W2N favoured", "350 to 425 °C": "no growth of W", "450 to 500 °C": "unlimited growth", "525 °C": "no growth of W", "550 to 650 °C": "etching"}, "°C": [100, 150, 200, 250, 300, 350, 400], "W in a cycle": [0, 0, 0, 0, 0, 0, 0], "W from the precursor alone": [0, 0, 0, 0, 0, 0, 0], "at_400_°C_where_the_cycles_give_no_growth": {"left_on_each_nm2": {"Br*": 8.4, "N*": 8.2}, "most_limiting_step": "2 Br* → Br2(g), in the dose and purge of WBr5. Its barrier on the bare face is 5.32 eV. Made ten times faster both ways, it raises the growth a few cycles later from 0.0029 to 0.14, the most of 23 tried that pile up no residue. Over the last 20 of 200 more cycles the mean growth is 0.14 with that haste, and 0.0029 without."}}, "r²SCAN+rVV10": {"outcomes": {"50 to 350 °C": "no growth of W, with solid W2N favoured", "375 to 500 °C": "no growth of W", "525 °C": "self-limited growth", "550 to 600 °C": "no growth of W", "625 to 650 °C": "etching"}, "°C": [100, 150, 200, 250, 300, 350, 400], "W in a cycle": [0, 0, 0, 0, 0, 0, 0], "W from the precursor alone": [0, 0, 0, 0, 0, 0, 0], "at_400_°C_where_the_cycles_give_no_growth": {"left_on_each_nm2": {"N*": 9.9, "Br*": 8.8}}}, "optB88-vdW": {"outcomes": {"50 to 325 °C": "no growth of W, with solid W2N favoured", "350 to 475 °C": "no growth of W", "500 to 650 °C": "etching"}, "°C": [100, 150, 200, 250, 300, 350, 400], "W in a cycle": [0, 0, 0, 0, 0, -0.012, -0.1], "W from the precursor alone": [0, 0, 0, 0, 0, 0, -0.069], "at_400_°C_where_the_cycles_give_no_growth": {"left_on_each_nm2": {"N*": 8.2, "Br*": 7.7}}}, "RPBE": {"outcomes": {"50 to 350 °C": "no growth of W", "375 to 650 °C": "etching"}, "°C": [100, 150, 200, 250, 300, 350, 400], "W in a cycle": [0, 0, 0, -0.006, -0.02, -0.1, -1.4], "W from the precursor alone": [0, 0, 0, 0, -0.015, -0.1, -1.5], "at_350_°C_where_the_cycles_give_no_growth": {"left_on_each_nm2": {"N*": 8.1, "Br*": 6.8}}}, "rev-vdW-DF2, if every adsorbate crowds every other": {"50 to 225 °C": "no growth of W", "250 to 325 °C": "no growth of W, with solid W2N favoured", "350 to 400 °C": "no growth of W", "425 °C": "self-limited growth", "450 to 500 °C": "unlimited growth", "525 °C": "no growth of W", "550 to 650 °C": "etching"}, "rev-vdW-DF2, if a metal atom can join or leave the film with one halogen, as at a kink": {"50 to 325 °C": "no growth of W, with solid W2N favoured", "350 to 450 °C": "no growth of W", "475 to 650 °C": "etching"}}, "one_simulated_cycle": {"about": "Cycle 4 of rev-vdW-DF2's simulation at 400 °C, on each nm². Only the largest amounts are given.", "doses": [{"dose": "WBr5", "gases_given_off_less_taken_up": {"WBr5(g)": -1800, "WBr4(g)": 1800, "Br2(g)": 890, "Br(g)": 0.23, "N2(g)": 0.15}, "left_after_its_purge": {"Br*": 8.7, "N*": 7.9}}, {"dose": "N2H4", "gases_given_off_less_taken_up": {"H2(g)": 120, "N2H4(g)": -58, "N2(g)": 58, "Br2(g)": 0.14, "HBr(g)": 0.014, "Br(g)": 0.0076}, "left_after_its_purge": {"Br*": 8.4, "N*": 8.2}}]}, "simulated_window_up_to_400_°C": {"rev-vdW-DF2": "none", "r²SCAN+rVV10": "none", "optB88-vdW": "none", "RPBE": "none", "agreement": "No functional has one.", "rev-vdW-DF2, if every adsorbate crowds every other": "none", "rev-vdW-DF2, if a metal atom can join or leave the film with one halogen, as at a kink": "none"}}